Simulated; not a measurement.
{"fragment": "HN(CH3)2", "formula": "C2H7N", "face": "HfN(100)", "about": "Part of a network of reactions for the thermal atomic layer deposition of HfN on itself. The slab was cut from the crystal at rev-vdW-DF2's lattice (a = 4.529 Å), and is 6.9 Å thick, with its lowest 50% of atoms held and Hf and N outermost. In rev-vdW-DF2 it had the lowest surface energy of 6 endings with the film's own formula, of 6 low-index faces that aren't polar, each in its smallest cell. In rev-vdW-DF2's tests of this slab with Cl, CO and an adatom, a finer k-mesh than the energies' moved an energy of adsorption by up to 0.02 eV (1.1%), a wider cell (where the site was the same) by 0.01 eV (0.6%), and more held layers by 0.07 eV (3.0%), where the percentages are of those energies' mean size. Its low work function can bring the program's warning of density in the vacuum, but 7.5 Å more vacuum moved the energies of NH₃, NH₂ and Br by at most 0.001 eV (0.1% of their binding). Vibrations are taken on a rigid slab, so by the reduced mass the stretch of a bond to one of its N, other than H's, can be a quarter or more too low.", "method": "Plane-wave PAW DFT. rev-vdW-DF2 made the structures and vibrations, from starts that learned potentials proposed, and r²SCAN+rVV10, optB88-vdW and RPBE are single points on those structures. optB88-vdW is close kin to rev-vdW-DF2, so their agreement shows little, and RPBE has no dispersion, so it binds large fragments too weakly. A star marks what is adsorbed. Each fragment is alone in its cell on a clean face, where a film that grows is crowded and rough. Energies are electronic, with no zero-point energy unless they say so. The slab is Hf40N40, with its lowest 40 atoms held, in a cell of 1.03 nm² by 25 Å, with a dipole correction. Its k-mesh is 2×2 shifted for structures and 3×3 for energies, which are extrapolated from a Gaussian smearing of 0.2 eV. Each energy had a search for lower electronic states. rev-vdW-DF2's also tested for a magnet, and the other methods have spin only where it found one. Free molecules and solids were relaxed in rev-vdW-DF2 too, in cells and meshes of their own, and each method has one cutoff for them and the slab. Atoms count as bonded within 1.22 times the sum of their covalent radii plus 0.1 Å, and hollows of different stacking aren't told apart. Wavenumbers are with the slab held still, so by the reduced mass the stretch of a bond to one of its atoms is too low, by up to about half where that atom is much the lighter.", "search": "The learned potential PET-MAD relaxed 112 starts, which were made by docking it at random sites. It then tried 64 changes to the lowest. Another learned potential relaxed 144 more starts. DFT relaxed 3 of the proposed structures.", "known_errors": ["Against 9 binding energies of H, O and small molecules on Ru, Rh and Ir, derived from measurements, the mean absolute error was 0.33 eV (29% of the mean size) in rev-vdW-DF2, 0.49 (43%) in r²SCAN+rVV10, 0.33 (29%) in optB88-vdW and 0.29 (25%) in RPBE. In rev-vdW-DF2, all of them were too strong. RPBE's error is mostly that of NH₃ and two alkanes, which it binds too weakly or not at all. In rev-vdW-DF2, 7 differences between them of over 0.2 eV (0.61 on average) were 25% off, and 100% had the right sign. So rev-vdW-DF2 missed our pass mark (0.2 eV and 25%, with differences under 50% off and 85% right in sign). Trends between faces are barely tested. No measured case had a halogen, a precursor or a large ligand, or was on Mo or a compound.", "A random 75 early fragments were searched again, about three times as hard and from another seed. In rev-vdW-DF2 that found a state over 0.1 eV lower (3% of a mean formation energy) in 6 of them, by at most 0.8 eV. The larger ones among them had had about 50 to 65 starts on PET-MAD, where later ones have 112."], "adsorption_energy_eV": {"reaction": "HN(CH3)2(g) → HN(CH3)2*", "rev-vdW-DF2": -1.21, "r²SCAN+rVV10": -1.36, "optB88-vdW": -1.3, "RPBE": -0.36, "range": "1.00 eV, 95% of their mean size (0.15 eV without RPBE)", "signs": "agree"}, "formation_energy_eV": {"reaction": "2 CH4(g) + NH3(g) → HN(CH3)2* + 2 H2(g)", "rev-vdW-DF2": 0.68, "r²SCAN+rVV10": 0.75, "optB88-vdW": 0.57, "RPBE": 1.83, "range": "1.26 eV, 132% of their mean size (0.18 eV without RPBE)", "signs": "agree"}, "desorption": {"about": "Whole, by detailed balance with an ideal gas, assuming that every collision sticks with no barrier, on 15 sites a nm². It may react sooner. The adsorbate's atoms vibrate harmonically on a rigid slab, with imaginary modes and those under 50 cm⁻¹ raised to that, which understates the entropy of what is loosely bound.", "°C": [200, 300, 400], "rev-vdW-DF2_zero_point_change_on_adsorbing_eV": 0.06, "free_energy_of_adsorption_at_10_Pa_eV": {"rev-vdW-DF2": [0.07, 0.32, 0.57], "r²SCAN+rVV10": [-0.08, 0.17, 0.42], "optB88-vdW": [-0.02, 0.23, 0.48]}, "log10_rate_constant_per_s": {"rev-vdW-DF2": [4.8, 6.9, 8.3], "r²SCAN+rVV10": [3.2, 5.5, 7.1], "optB88-vdW": [3.8, 6.0, 7.6], "range": [1.6, 1.4, 1.2]}, "unbound_at_this_structure_or_too_weakly_bound_for_a_rate_in": ["RPBE"]}, "in_rev-vdW-DF2": {"bonded": "N to 1 Hf", "bonds_to_the_slab_Å": {"N5–Hf(s)": [2.43]}, "own_bonds_Å": {"C1–N5": 1.48, "N5–C7": 1.48}, "bader_charge_e": -0.08, "bader_charges_e": {"C1": 0.3, "N5": -1.02, "C7": 0.31}, "work_function_eV": {"clean": 2.87, "with_it": 2.44}, "d_band_centre_of_the_bonded_atoms_when_clean_eV": 1.44, "largest_move_of_a_slab_atom_Å": 0.08, "wavenumbers_cm-1": "37 73 80 173 200 246 251 337 426 877 958 992 1047 1102 1175 1225 1376 1393 1400 1418 1439 1442 1448 2900 2903 2963 2968 3008 3010 3240", "structure_Å": "C1 0.00 0.00 3.03; H2 -0.18 -0.10 4.11; H3 -0.80 0.62 2.60; H4 0.96 0.50 2.86; N5 0.00 -1.32 2.36; H6 -0.95 -1.70 2.42; C7 0.90 -2.26 3.05; H8 1.95 -1.96 2.88; H9 0.70 -2.29 4.14; H10 0.76 -3.27 2.64; Hf(s) 0.20 -1.25 -0.06"}, "run_times": ["a search for a fragment's poses with the learned potential PET-MAD (90 atoms): 425 s on 16 vCPUs (Intel Xeon).", "relaxations with a learned potential, and not DFT (90 atoms): 20 s on one shared H100.", "rev-vdW-DF2 relaxation of a slab, 4 runs (80 to 90 atoms): 41 to 739 s each on 16 vCPUs (AMD EPYC, Intel Xeon).", "rev-vdW-DF2 single point on a slab, with a search for lower electronic states, 3 runs (80 to 90 atoms): 50 to 641 s each on 16 vCPUs (AMD EPYC, Intel Xeon).", "r²SCAN+rVV10 single point on a slab, with a search for lower electronic states, 2 runs (80 to 90 atoms): 185 to 319 s each on 16 vCPUs (AMD EPYC, Intel Xeon).", "optB88-vdW single point on a slab, with a search for lower electronic states, 2 runs (80 to 90 atoms): 68 to 276 s each on 16 vCPUs (AMD EPYC, Intel Xeon).", "RPBE single point on a slab, with a search for lower electronic states, 2 runs (80 to 90 atoms): 60 to 99 s each on 16 vCPUs (AMD EPYC, Intel Xeon).", "rev-vdW-DF2 force constants of an adsorbate by finite differences in the DFT code, 2 runs (90 atoms): 1,060 to 1,220 s each on 16 vCPUs (AMD EPYC, Intel Xeon)."]}